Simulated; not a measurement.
{"formula": "CaAgGaF6", "space_group": "P-31c", "property": "orbital make-up of the electronic states", "method": {"name": "r²SCAN, with Löwdin's projections of the states", "program": "our DFT code", "known_error": "In our tests on 61 crystals, our DFT code and VASP agreed within 0.05 eV on a centre and 1 point on a share nine times in ten, but another choice of orbitals often changes a share by 10 to 60% of itself, and typically moves a centre by 0.1 eV, or by 0.3 for an early metal's d and 0.7 for a metal's p."}, "notes": ["Our DFT code projects the states on free atoms' orbitals, made orthogonal by Löwdin's method, and our own script averages over energy, so counts and shares are approximate.", "A shell's centre is the mean energy of the middle 80% of its filled states, over all its element's atoms, and its marks are the means around their 10% and 90% points. Its count includes its share of the bonds, so a formally empty shell has one too.", "What a shell has below the lowest energy that is counted, as in the 2s bands of N, O and F, is left out, so its count can be short.", "Energies are from the valence-band top, and states are counted down to −12 eV, or −17 for Ga 4s. A shell may have gaps between its marks, so its centre is a mean and needn't be a level. Weight in a distant band can pull a mark far out, and the centre too.", "The shares of the highest filled and the lowest empty state are means over any states that are degenerate with them. Those within 0.3 eV can differ, since a flatter band nearby can outweigh that state.", "The empty d shell of Ca is projected on for the shares, and not for the counts.", "The d shell of Ca is wide enough to take in part of the neighbours' states, so its weight in the filled states can be too high.", "The remaining notes are on the crystal's structure and ground state.", "r²SCAN puts Cu's and Ag's filled d levels too high, so such a compound's gap is typically 1 to 2 eV too narrow, and can close."], "caution": "Some of these results are doubtful; see the notes after them.", "values": {"filled_shells": {"Ag 4d": {"electrons_per_atom": 10.0, "centre_eV": -0.57, "lower_mark_eV": -1.8, "upper_mark_eV": -0.1}, "Ga 4s": {"electrons_per_atom": 0.4, "centre_eV": -7.16, "lower_mark_eV": -7.2, "upper_mark_eV": -6.9}, "Ga 4p": {"electrons_per_atom": 0.5, "centre_eV": -5.29, "lower_mark_eV": -5.5, "upper_mark_eV": -4.1}, "F 2p": {"electrons_per_atom": 5.7, "centre_eV": -3.9, "lower_mark_eV": -5.6, "upper_mark_eV": -3.0}}, "shares_within_0.3_eV_of_the_valence_band_top_percent": {"Ag 4d": 85, "F 2p": 13, "the rest": 1}, "shares_within_0.3_eV_of_the_conduction_band_bottom_percent": {"Ga 4s": 11, "F 2p": 4, "Ga 4p": 1, "the rest": 84}, "shares_of_the_highest_filled_state_percent": {"Ag 4d": 82, "F 2p": 17, "the rest": 1}, "shares_of_the_lowest_empty_state_percent": {"Ga 4s": 11, "F 2p": 2, "the rest": 87}}, "structure": {"cell": {"a": 5.67, "c": 9.343}, "sites": [["Ag", "2b", 0, 0, 0], ["Ca", "2c", "1/3", "2/3", 0.25], ["Ga", "2d", "2/3", "1/3", 0.25], ["F", "12i", 0.048, 0.3937, 0.6379]], "relaxed_in": "r²SCAN", "starting_structure": "a calculated one from the Alexandria database"}, "ground_state": {"method": "r²SCAN", "program": "our DFT code", "energy_above_hull_meV_per_atom": 54, "magnetic_order": "none"}, "notes_on_the_results": {"notes": ["The rest of the states lies in shells that aren't named, such as most elements' outer s, or in no orbital, as between the atoms. At the conduction-band bottom it is so large that the named shells are a poor description. Most metals' empty p shells aren't projected on, so their neighbours' counts and shares take in part of that weight."]}, "run_times": {"this_property": ["Our DFT code, r²SCAN single point with density of states, 2 runs (18 atoms, 75 k-points, 726-point k-mesh for the density of states): 13 to 16 s each on 16 vCPUs (AMD EPYC).", "Of these, the runs added for the analysis of the shells (methods run: r²SCAN) used 3.5 vCPU-minutes.", "Of these, the runs added for the analysis of the band edges (methods run: r²SCAN) used 4.3 vCPU-minutes.", "A calculation may also rest on runs that weren't added for it."]}}